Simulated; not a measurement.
{"formula": "Cu3GaAl2Se6", "space_group": "C2", "property": "point defect", "of": {"defect": "Al vacancy", "site": ["Al", "2a", 0, 0.5005, 0]}, "method": {"name": "r²SCAN supercell at one k-point, searched from several starting structures in PBEsol, corrected for its size, and set against HSE06's band edges", "program": "VASP 6.6.1, with our DFT code for the band edges and the permittivity, and pydefect 0.10.1 for the correction", "known_error": "This sort of defect wasn't checked systematically, but donors' levels deeper than 0.1 eV were 0.4 eV from measured ones on average, and anion vacancies' 0.6 eV; formation energies were 0.5 eV off for Schottky and Frenkel pairs, nearly all in halides, and a like calculation of neutral oxygen vacancies was 0.8 eV off."}, "notes": ["The remaining notes are on the crystal's structure and ground state.", "r²SCAN puts Cu's and Ag's filled d levels too high, so such a compound's gap is typically 0.6 to 1.1 eV too narrow, and can close."], "caution": "Some of these results are doubtful; see the notes after them.", "structure": {"cell": {"a": 7.919, "b": 11.061, "c": 12.521, "beta": 108.43}, "sites": [["Cu", "2a", 0, 0, 0], ["Cu", "2b", 0, 0.2517, 0.5], ["Cu", "4c", 0.1665, 0.5008, 0.3336], ["Cu", "4c", 0.1666, 0.75, 0.8328], ["Ga", "4c", 0.1668, 0.2505, 0.8337], ["Al", "2a", 0, 0.5005, 0], ["Al", "2b", 0, 0.7507, 0.5], ["Al", "4c", 0.1669, 1.0006, 0.3334], ["Se", "4c", 0.0822, 0.6245, 0.1665], ["Se", "4c", 0.0814, 0.8758, 0.6656], ["Se", "4c", 0.0834, 0.3765, 0.6662], ["Se", "4c", 0.0845, 0.1244, 0.1669], ["Se", "4c", 0.25, 0.3762, 0.0013], ["Se", "4c", 0.2495, 0.626, 0.5011]], "relaxed_in": "r²SCAN", "starting_structure": "a guess, made by putting other elements into another crystal's structure, and relaxing or resizing it with learned potentials"}, "values": {"host_band_gap_eV": 1.91, "stable_charges": [0, -1, -2, -3], "further_charges_may_be_stable": true, "transition_levels": [{"charges": "0/-1", "above_valence_band_eV": null, "below_conduction_band_eV": null}, {"charges": "-1/-2", "above_valence_band_eV": null, "below_conduction_band_eV": null}, {"charges": "-2/-3", "above_valence_band_eV": 0.85, "below_conduction_band_eV": 1.07}], "formation_energy_with_fermi_level_at_valence_band_top_eV": {"0": null, "-1": null, "-2": 3.44, "-3": 4.29}, "formation_energy_with_fermi_level_in_mid_gap_eV": 1.42, "growth_for_these_energies": {"favours_the_defect": "most", "chemical_potentials_from_elements_at_0_K_eV": {"Al": -2.54}, "in_equilibrium_with": ["elemental Se", "solid CuAlSe₂ from the Materials Project", "solid CuGaSe₂ from the Materials Project", "solid Cu₂GaSe₃ from OQMD"]}, "opposite_growth": {"chemical_potentials_from_elements_at_0_K_eV": {"Al": -1.19}, "in_equilibrium_with": ["elemental Cu", "solid CuAlSe₂ from the Materials Project", "solid CuGaSe₂ from the Materials Project", "solid GaSe from the Materials Project"], "adds_to_formation_energy_eV": 1.35}, "unpaired_electrons": {"0": null, "-1": null, "-2": 1, "-3": 0}}, "ground_state": {"method": "r²SCAN", "program": "our DFT code", "energy_above_hull_meV_per_atom": 1, "magnetic_order": "none"}, "notes_on_the_results": {"notes": ["Charges from +1 to −3 were calculated, in a supercell of 72 atoms whose images lie 11.1 Å apart. There, at one mean-value k-point, away from Γ, VASP relaxed 31 defect structures with PBEsol, and then, with r²SCAN, the best at each charge that the defect held. A relaxation stops, often at its first step in the second functional, once it is predicted to gain under 4 meV more in the first or 8 meV in the second, and that gain is counted. One that runs out of steps may have up to 50 meV left. The size correction (after Kumagai and Oba) uses a static permittivity of 9.6 to 10.1 by axis. Of three sites it is on the one that is lowest at a charge of −3, by 0.03 and 0.08 eV in PBEsol. Its other charges were started only there, and on another site its levels may differ.", "Aligned by the mean electrostatic potential, HSE06's valence-band top lies 0.66 eV below r²SCAN's, and its conduction-band bottom 0.14 eV above r²SCAN's, whose gap is 1.12 eV with the supercell's settings. Unless it is said below, a deep level stays put while those edges move, so its depth changes by that edge's shift.", "At a charge of 0, −1 and −2 the hole has a wide orbital made of the band's own states, so that hole's energy is counted from the valence-band top, and moves with it from r²SCAN to HSE06. It isn't clear whether one of its orbitals shifts with a band edge from r²SCAN to HSE06, which leaves its donor level, its acceptor level and its level (−1/−2) unsettled.", "At a charge of −3, its 4 nearest Se (at first 2.41 Å away) move about 0.15 Å inwards. At a charge of −2, with one unpaired electron and 50% of the atoms' spin on two Se and six Cu, its 4 nearest Se (at first 2.41 Å away) move about 0.15 Å inwards. At a charge of −1, with two unpaired electrons, its 4 nearest Se (at first 2.41 Å away) move about 0.1 Å inwards. At a charge of 0, with one unpaired electron and 57% of the atoms' spin on four Se and four Cu, its 4 nearest Se (at first 2.41 Å away) move about 0.1 Å inwards.", "The following capture's numbers are only for information, and aren't settled, since a carrier has a wide orbital, which so small a cell confines. At a charge of −2 the defect can capture an electron from the conduction-band bottom, which frees 1.07 eV. The atoms then move, by 1.1 amu^½ Å in mass-weighted distance, and give 0.07 eV to phonons, so the emission peaks at 0.99 eV. Of that relaxation, 0.04 eV is the correction for the cell's size, mostly for the ions' polarisation beyond it. The motion and its forces are only those within the cell. They relax too little within the cell for the phonons' energy to be told from noise, but by a classical estimate the band is 0.14 eV wide at half its height at 300 K. As it came, that energy is 21 meV, for a Huang–Rhys factor of 3.3, which is only for information. The two states' parabolas cross 3.5 eV up, which is the classical barrier to capture without light. Any error in HSE06's gap passes into these energies.", "At a charge of −1 or above, the vacancy's holes can bond the anions around it in many ways. So further starting structures brought those anions together, or moved one towards the empty site. The most promising new structures, if any, were also relaxed in r²SCAN, and count where it finds them clearly lower. A still lower one isn't ruled out. The spin isn't settled, since with three unpaired electrons the charge of 0 lies only about 0.06 eV higher than with one; and with no unpaired electrons the charge of −1 lies only about 0.02 eV higher than with two.", "With the Fermi level at the valence-band top, Ga on Al's site and a distant vacancy of Ga together cost 0.5 eV less, so there this vacancy may turn into such a pair.", "These numbers aren't settled, and are only for information. With the Fermi level at the valence-band top, the formation energy came out at 2.85 eV at a charge of 0 and 2.97 eV at −1. Counted from the valence-band top, the runs put the level (0/−1) at 0.12 eV and the level (−1/−2) at 0.47 eV.", "With the Fermi level at the valence-band top, the formation energy is 3.06 eV at a charge of +1. By these runs that charge is never stable, and in a larger cell the defect may not keep it.", "With the Fermi level less than 0.48 eV below the conduction-band bottom its energy is below zero, so it would form until it had pushed the Fermi level back.", "The size correction reaches 1.9 eV, so the energy at a charge of −3 is less sure. Each charge's spin was chosen at a k-point that splits degenerate levels, and in PBEsol unless another came close there, so a higher one may be the true one."]}, "run_times": {"this_property": ["Our DFT code, r²SCAN single point (24 atoms, 24 k-points): 23 s on 4 vCPUs (AMD EPYC).", "Our DFT code, HSE06 single point with band energies (24 atoms, 45 k-points, bands at 1 k-point): 8.0 min on 32 vCPUs (AMD EPYC).", "Our DFT code, r²SCAN single point with band energies (24 atoms, 45 k-points, bands at 4 k-points): 18 s on 16 vCPUs (AMD EPYC).", "Our DFT code, r²SCAN DFPT Γ-point phonons, permittivity and Born charges with their ground state (24 atoms, 45 k-points, 192-point k-mesh for the density and further k-points of its own for the field's response): 12 min on 16 vCPUs (AMD EPYC).", "pydefect, finite-size charge corrections, 35 runs: 2 to 3 s each on 4 vCPUs, summing to 87 s.", "Its runs, timed or not, include those on the perfect crystal, and any on an element, but not those behind its hull of competing phases."]}}